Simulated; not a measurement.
{"formula": "CaRhZnSi2", "space_group": "I-4m2", "property": "electric field gradients and quadrupole couplings", "method": {"name": "r²SCAN", "program": "dft", "known_error": "In our tests on 74 crystals, 83 quadrupole couplings of various elements lay typically 10% from the measured ones, and within 25% four times in five, though small ones can be far off."}, "notes": ["The gradients are for atoms at rest. Vzz is the tensor's principal value of largest size. A coupling is the size of eQVzz/h, for the isotope's tabulated quadrupole moment Q (Stone, IAEA, INDC(NDS)-0833, 2021)."], "caution": "Some of these results are doubtful; see the notes after them.", "values": {"sites": {"Ca": {"Vzz_1e21_V_per_m2": 0.01}, "Rh": {"Vzz_1e21_V_per_m2": -2.36, "asymmetry": 0.0}, "Zn": {"Vzz_1e21_V_per_m2": 0.34, "asymmetry": 0.0, "Vzz_axis": "along c", "isotope": "67Zn", "quadrupole_coupling_size_MHz": 0.995, "highest_NQR_line_MHz": 0.299}, "Si": {"Vzz_1e21_V_per_m2": -1.35, "asymmetry": 0.22}}}, "structure": {"cell": {"a": 4.068, "c": 10.192}, "sites": [["Ca", "2a", 0, 0, 0], ["Rh", "2c", 0, 0.5, 0.25], ["Zn", "2d", 0, 0.5, 0.75], ["Si", "4e", 0, 0, 0.3824]], "relaxed_in": "r²SCAN", "starting_structure": "a calculated one from the Open Quantum Materials Database"}, "ground_state": {"method": "r²SCAN", "program": "dft", "energy_above_hull_meV_per_atom": 61, "magnetic_order": "none"}, "notes_on_the_results": {"notes": ["At Ca, Rh and Si, a coarser mesh of k-points may change the gradient by up to a quarter, or by 0.04 × 10²¹ V/m² where it is small.", "At Ca the asymmetry comes out as 0.00, and 43Ca's coupling and highest NQR line as 0.012 and 0.003 MHz. Only Vzz is given as a value, and it shows only that the gradient is near zero, since in a metal so small a one may be mostly the k-mesh's noise."]}, "run_times": {"this_property": ["r²SCAN single point with electric field gradients, 2 runs (5 atoms): 20 s (2,304 k-points) and 37 s (4,608 k-points) on 4 vCPUs (AMD EPYC)."]}}